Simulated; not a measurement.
{"formula": "AgZnGaF6", "space_group": "P-31c", "property": "Bader charges", "method": {"name": "r²SCAN, with Bader's analysis of the density", "program": "our DFT code", "known_error": "In our tests on over 100 crystals, our DFT code's and VASP's mean charges of an element differed by 0.01 e in the median, and by about 0.3 e at most, in perchlorates, where our DFT code's match a calculation with all the electrons."}, "notes": ["A Bader charge is not an oxidation state: in a salt it's usually smaller, and in an alloy it also counts how the atoms share the space.", "Our own script averages the atoms' charges, and gives any maximum of the density on a bond between two like atoms of a non-metal or metalloid to those atoms.", "The remaining notes are on the crystal's structure and ground state.", "r²SCAN puts Cu's and Ag's filled d levels too high, so such a compound's gap is typically 1 to 2 eV too narrow, and can close."], "structure": {"cell": {"a": 5.252, "c": 10.24}, "sites": [["Ag", "2b", 0, 0, 0], ["Zn", "2c", "1/3", "2/3", 0.25], ["Ga", "2d", "2/3", "1/3", 0.25], ["F", "12i", 0.019, 0.3823, 0.6467]], "relaxed_in": "r²SCAN", "starting_structure": "a calculated one from the Alexandria database"}, "values": {"mean_charges_e": {"Ag": 0.84, "Zn": 1.52, "Ga": 2.19, "F": -0.76}, "mean_basin_volumes_Å3": {"Ag": 20.4, "Zn": 8.8, "Ga": 6.5, "F": 14.4}}, "ground_state": {"method": "r²SCAN", "program": "our DFT code", "energy_above_hull_meV_per_atom": 20, "magnetic_order": "none"}, "run_times": {"this_property": ["Our DFT code, r²SCAN single point with Bader charges (18 atoms, 196 k-points): 18 s on 4 vCPUs (AMD EPYC)."]}}